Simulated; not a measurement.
{"formula": "CsAsF4", "space_group": "P2_1", "property": "orbital make-up of the electronic states", "method": {"name": "r²SCAN, with Löwdin's projections of the states", "program": "our DFT code", "known_error": "In our tests on 61 crystals, our DFT code and VASP agreed within 0.05 eV on a centre and 1 point on a share nine times in ten, but another choice of orbitals often changes a share by 10 to 60% of itself, and typically moves a centre by 0.1 eV, or by 0.3 for an early metal's d and 0.7 for a metal's p."}, "notes": ["Our DFT code projects the states on free atoms' orbitals, made orthogonal by Löwdin's method, and our own script averages over energy, so counts and shares are approximate.", "A shell's centre is the mean energy of the middle 80% of its filled states, over all its element's atoms, and its marks are the means around their 10% and 90% points. Its count includes its share of the bonds, so a formally empty shell has one too.", "What a shell has below the lowest energy that is counted, as in the 2s bands of N, O and F, is left out, so its count can be short.", "Energies are from the valence-band top, and states are counted down to −12 eV, or −17 for Cs 5p and As 4s. A shell may have gaps between its marks, so its centre is a mean and needn't be a level. Weight in a distant band can pull a mark far out, and the centre too.", "The shares of the highest filled and the lowest empty state are means over any states that are degenerate with them. Those within 0.3 eV can differ, since a flatter band nearby can outweigh that state.", "The rest of the states lies in shells that aren't named, such as most elements' outer s, or in no orbital, as between the atoms. Most metals' empty p shells aren't projected on, so their neighbours' counts and shares take in part of that weight.", "The empty d shell of Cs isn't projected on, so the other atoms' shares take in part of that weight.", "These states are calculated without spin–orbit coupling, which would split Cs 5p.", "The remaining notes are on the crystal's structure and ground state.", "The gap of a halide in r²SCAN is typically 25 to 35% too narrow, by our tests."], "structure": {"cell": {"a": 6.611, "b": 4.809, "c": 8.495, "beta": 111.87}, "sites": [["Cs", "2a", 0.0985, 0, 0.282], ["As", "2a", 0.4565, 1.0081, 0.8086], ["F", "2a", 0.1544, -0.0049, 0.6623], ["F", "2a", 0.233, 0.4756, 0.0892], ["F", "2a", 0.4529, 0.6437, 0.7804], ["F", "2a", 0.4963, 0.586, 0.3769]], "relaxed_in": "r²SCAN", "starting_structure": "a measured one from the Crystallography Open Database"}, "values": {"filled_shells": {"Cs 5p": {"electrons_per_atom": 6.0, "centre_eV": -5.33, "lower_mark_eV": -5.7, "upper_mark_eV": -4.1}, "As 4s": {"electrons_per_atom": 1.5, "centre_eV": -6.32, "lower_mark_eV": -9.5, "upper_mark_eV": 0.0}, "As 4p": {"electrons_per_atom": 1.4, "centre_eV": -3.87, "lower_mark_eV": -5.6, "upper_mark_eV": -0.1}, "F 2p": {"electrons_per_atom": 5.6, "centre_eV": -3.06, "lower_mark_eV": -5.7, "upper_mark_eV": -1.5}}, "shares_within_0.3_eV_of_the_valence_band_top_percent": {"F 2p": 56, "As 4s": 24, "As 4p": 16, "the rest": 4}, "shares_within_0.3_eV_of_the_conduction_band_bottom_percent": {"As 4p": 68, "F 2p": 17, "As 4s": 2, "the rest": 14}, "shares_of_the_highest_filled_state_percent": {"F 2p": 55, "As 4s": 26, "As 4p": 16, "the rest": 3}, "shares_of_the_lowest_empty_state_percent": {"As 4p": 65, "F 2p": 16, "As 4s": 2, "the rest": 16}}, "ground_state": {"method": "r²SCAN", "program": "our DFT code", "energy_above_hull_meV_per_atom": 0, "magnetic_order": "none"}, "notes_on_the_results": {"notes": ["The highest energy at which Cs 5p holds most of the states is −5.21 eV, with no empty range between that and the next filled states."]}, "run_times": {"this_property": ["Our DFT code, r²SCAN single point with density of states (12 atoms, 80 k-points, 756-point k-mesh for the density of states): 33 s on 16 vCPUs (AMD EPYC)."]}}